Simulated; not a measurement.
{"formula": "ErBiO4", "space_group": "C2/c", "property": "refractive index and optical absorption", "method": {"name": "r²SCAN by independent particles, moved to HSE06's gap, without excitons, local fields, phonons or spin–orbit coupling", "program": "our DFT code", "known_error": "We have no test with 4f electrons held in the core, and in our tests on 54 other crystals with direct gaps over 1.2 eV, it missed the refractive index measured below the gap by 3% on average."}, "notes": ["If p, d or f levels of Bi form a band edge, spin–orbit coupling mixes them, which can brighten a weak or forbidden transition, though not one that parity forbids, and can shrink the spread between polarisations. The 4f electrons of Er are held in the core, so every transition from or to them is missing, and the real crystal can absorb light below these onsets.", "The onsets share the error of HSE06's gap. In our tests on six semiconductors with 4f electrons in the core, HSE06's gap was narrower than the measured one, mostly an edge of absorption, by 0.35 eV on average and by up to 0.6.", "The remaining notes are on the crystal's structure and ground state.", "Er is calculated as trivalent, with its 4f electrons held in the core, so their moment and levels are left out. Its PAW file is pslibrary's, regenerated with an added f projector that was set by agreement with VASP.", "The gap in r²SCAN is typically 20 to 30% too narrow, by our tests.", "The ground state's values with spin–orbit coupling are our DFT code's without it, plus the changes that VASP finds in r²SCAN, since our DFT code can't add it with our PAW files that hold 4f electrons in the core."], "caution": "The crystal's structure or ground state is in some doubt; see the notes after the results.", "structure": {"cell": {"a": 7.185, "b": 11.024, "c": 5.214, "beta": 131.55}, "sites": [["Er", "4e", 0, 0.1343, 0.25], ["Bi", "4e", 0, 0.6055, 0.25], ["O", "8f", 0.179, 0.2812, 0.6699], ["O", "8f", 0.2497, 0.0277, 0.7641]], "relaxed_in": "r²SCAN", "starting_structure": "a calculated one from the Open Quantum Materials Database"}, "values": {"refractive_index_at_long_wavelengths": 2.25, "electronic_permittivity": 5.06, "refractive_index_at_589_nm": 2.43, "refractive_index_at_589_nm_by_polarisation": {"along b": 2.37, "nearly perpendicular to the bc plane": 2.41, "at 6° from c": 2.5}, "birefringence_at_long_wavelengths": 0.124, "birefringence_at_589_nm": 0.136, "abbe_number": null, "onset_of_direct_absorption_at_1_per_μm_eV": 2.31, "onset_above_band_gap_eV": 0.15, "onset_of_direct_absorption_at_10_per_μm_eV": 3.05, "direct_absorption_at_589_nm_per_μm": 0, "efficiency_of_an_ideal_solar_cell_0.5_μm_thick_by_direct_absorption_percent": 14.7}, "ground_state": {"method": "r²SCAN", "program": "our DFT code", "energy_above_hull_meV_per_atom": 0, "magnetic_order_without_4f_moments": "none"}, "notes_on_the_results": {"notes": ["Every transition is moved up by 0.99 eV, which makes the least direct gap 2.25 eV, as in HSE06. The band gap in HSE06 is 2.16 eV, and without phonons nothing is absorbed between the two.", "The transition across r²SCAN's least direct gap, at Γ, is weak: its Kane energy 2|p|²/m is 0.70 eV, as a mean over polarisations. The first transition at that point whose mean Kane energy is 1 eV or more lies 0.23 eV higher.", "Some polarisation reaches 1 per μm at 2.25 eV, and at 2.64 eV all of them do, a spread of 0.39 eV. The first polarisation lies nearly perpendicular to the ab plane and the last at 9° from a, 87° apart.", "Up to 9 eV, the mean ε₂, smoothed by 0.1 eV, has a peak of 4.7 at 4.3 eV.", "The mean index rises by 0.2058 from 656 to 486 nm, for an Abbe number of 6.9, which doesn't count, since the crystal absorbs at or near those wavelengths.", "Sunlight (AM1.5G) offers 11.4 mA/cm² above the band gap of 2.16 eV, of which a film 500 nm thick on a mirror, with no reflection at its front, absorbs 8.6 by direct transitions. With only the radiative loss of a perfect absorber with that gap, a film's efficiency would be 14.7%.", "The remaining notes are on the crystal's structure and ground state.", "Learned potentials relaxed some other structures of this formula and put them higher, and DFT didn't calculate them, so one may still be lower."]}, "run_times": {"this_property": ["Our DFT code, HSE06 single point with band energies (12 atoms, 112 k-points, bands at 6 k-points): 2.6 min on 16 vCPUs (Intel Xeon).", "Our DFT code, r²SCAN single point with independent-particle optics (12 atoms, 120 k-points, 60-point k-mesh for the optics, 95 bands, k·p interpolation between the k-points): 99 s on 4 vCPUs (Intel Xeon).", "Our DFT code, r²SCAN single point with independent-particle optics (12 atoms, 120 k-points, 1 k-point for the optics, 26 empty bands): 25 s on 4 vCPUs (Intel Xeon).", "Together these used 49 vCPU-minutes."]}}